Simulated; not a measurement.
{"formula": "RbUTiO5", "space_group": "C2/c", "property": "relaxed structure and formation energy", "method": {"name": "r²SCAN+U (U = 1 eV on uranium and 1.4 eV on Ti)", "program": "dft", "known_error": "On oxides and halides of Ce and uranium in our tests, it missed measured formation enthalpies by 0.04 eV per atom on average."}, "notes": ["A learned potential took the relaxation's first steps, and DFT finished it. No distortion of lower symmetry was looked for, except any that an order of spins or orbitals brings, so the crystal may be unstable against one.", "The values with spin–orbit coupling rest on a further run, with no atom moved and the spins started along c. All the others leave it out.", "The hull is built from a list of measured and predicted phases of these elements, in the same method. Most of those were relaxed by a learned potential and then loosely by DFT, which in a few left the potential's cell as it was.", "The energies of the metals with a U, and of O₂, F₂ and Cl₂, each have a shift that is fitted to measured formation enthalpies.", "A label such as O1 counts that element's sites, in the structure's order.", "The formation energy is relative to bcc Rb, uranium's fitted energy, Ti's fitted energy and O₂'s fitted energy.", "Our list of phases has no other structure of this formula, so none was compared.", "The moments on uranium are the spins alone, without the orbital moment, which opposes the spin and is usually as large or larger. The real moments on uranium, and their order, may be quite different, or they may vanish.", "Uranium has no stable isotope, so this crystal is radioactive.", "The formation energy isn't corrected for spin–orbit coupling.", "In our tests on UO₂, CeO₂ and CeF₃, the gap in r²SCAN+U was about 1 to 3 eV too narrow (against the measured gaps in Chen and Kaltsoyannis, J. Phys. Chem. C 126, 11426, 2022; Lukens et al., Chemical Science, 2023; and Itoh et al., Journal of Luminescence, 2009).", "With spin–orbit coupling a gap in r²SCAN+U is usually too narrow, so it needn't be nearer the real one than the gap without.", "r²SCAN+U can choose the wrong magnetic order, or give one to a crystal that really has none."], "caution": "Some of these results are doubtful; see the notes after them.", "values": {"formation_energy_eV_per_atom": -3.17, "energy_above_hull_meV_per_atom": 41, "band_gap_eV": 2.49, "gap_is_direct": true, "least_direct_gap_eV": 2.49, "density_g_per_cm3": 5.49, "volume_Å3_per_atom": 17.05, "magnetic_order": "antiferromagnetic", "kind_of_order_is_decided_in_this_method": true, "net_moment_μB_per_formula_unit": 0.0, "band_gap_with_spin_orbit_eV": 2.17, "dimensions_of_bonding": 3, "is_polar": false, "nearest_neighbours_Å": {"Ti–O": 1.82, "U–O": 2.1, "Rb–O": 2.72}, "neighbours": {"Rb": "7 O at 2.72 to 3.00 Å", "U": "6 O (2 at 2.10, 2 at 2.18 and 2 at 2.21 Å) [UO₆ octahedron, angles 84 to 96°]", "Ti": "4 O (2 at 1.82 and 2 at 1.84 Å) [TiO₄ tetrahedron, angles 105 to 112°]", "O1": "2 U at 2.10 Å (147° apart) and 1 Rb at 2.72 Å", "O2": "1 Ti at 1.84 Å, 1 U at 2.18 Å and 2 Rb at 2.87 and 3.00 Å", "O3": "1 Ti at 1.82 Å, 1 U at 2.21 Å and 1 Rb at 2.84 Å"}, "shortest_distances_of_other_pairs_Å": {"Rb–Ti": 3.56, "U–Ti": 3.68, "Rb–U": 3.81}, "lowest_mixture_of_other_formulas": [{"formula": "RbUO3", "space_group": "Pm-3m", "share_of_atoms": 0.625, "formation_energy_eV_per_atom": -3.158, "structure_is_from": "the Materials Project"}, {"formula": "TiO2", "space_group": "I4_1/amd", "share_of_atoms": 0.375, "formation_energy_eV_per_atom": -3.301, "structure_is_from": "the Materials Project"}], "energy_above_that_mixture_meV_per_atom": 41}, "structure": {"cell": {"a": 7.541, "b": 9.97, "c": 8.034, "beta": 115.4}, "sites": [["Rb", "4e", 0, 0.3332, 0.25], ["U", "4a", 0, 0, 0], ["Ti", "4e", 0, 0.6904, 0.25], ["O", "4e", 0, 0.06, 0.25], ["O", "8f", 0.0834, 0.2014, 0.6117], ["O", "8f", 0.1979, 0.4213, 0.8946]], "relaxed_in": "r²SCAN+U (U = 1 eV on uranium and 1.4 eV on Ti)", "before_relaxation": {"source": "a calculated one from the Alexandria database", "space_group": "C2/c", "cell": {"a": 7.623, "b": 10.022, "c": 8.105, "beta": 115.61}, "sites": [["Rb", "4e", 0, 0.3325, 0.25], ["U", "4a", 0, 0, 0], ["Ti", "4e", 0, 0.6903, 0.25], ["O", "4e", 0, 0.0579, 0.25], ["O", "8f", 0.0801, 0.2014, 0.6094], ["O", "8f", 0.1989, 0.4217, 0.8912]]}}, "notes_on_the_results": {"notes": ["Through its 6 O, U shares corners with 2 U (U–O–U 147°) and 4 Ti. Through its 4 O, Ti shares corners with 4 U. That count leaves out Rb.", "The TiO₂ in the mixture lies 8 meV per atom below its usual form, which is in space group P4_2/mnm (COD 9001681).", "Occupations of the f and d shells' natural orbitals, out of 1 for each spin, with U = 1.4 eV on Ti and 1 eV on uranium: U, majority 1.00, 0.26, 0.21, 0.18, 0.08 × 2, 0.07 and minority 0.19, 0.16, 0.14, 0.08 × 2, 0.07, 0.00; Ti, 0.26, 0.25, 0.24, 0.19, 0.18 in both spins. These 5f orbitals are found without spin–orbit coupling, which would mix them, so the real states are combinations of them.", "The electrons with a U may settle in several states, and this is the lowest that a search found in this cell.", "The band gap is direct, at Γ. The valence bands are as high at the zone-boundary point k = (0.5, 0.5, 0), to within 0.01 eV. Here k is in the reciprocal axes of the conventional cell."]}, "run_times": {"relaxation_and_ground_state": ["The learned potential PET-OMat, first guess at the structure, which DFT may not use (16 atoms): 10 s on 4 vCPUs (Intel Xeon).", "r²SCAN+U single point, 8 runs (16 atoms): from 27 s (36 k-points, light settings) to 51 s (36 k-points, spin-polarised) on 4 vCPUs (Intel Xeon), summing to 4.9 min.", "r²SCAN+U single point, 9 runs (spin-polarised): from 9 s (16 atoms, 36 k-points, light settings) to 54 s (16 atoms, 160 k-points) on 16 vCPUs, summing to 4.7 min.", "r²SCAN+U search for the lowest filling of the orbitals, 2 runs (16 atoms, 12 k-points, spin-polarised, light settings): 22 s to 3.2 min each on 4 vCPUs (Intel Xeon).", "r²SCAN+U relaxation (16 atoms, 36 k-points, spin-polarised, 8 steps): 40 s on 16 vCPUs (AMD EPYC).", "r²SCAN+U single point with band energies, 3 runs (16 atoms, spin-polarised): from 18 s (24 k-points, bands at 18 k-points) to 48 s (160 k-points, bands at 179 k-points) on 16 vCPUs, summing to 1.7 min.", "r²SCAN+U+SOC single point with band energies, 2 runs (16 atoms, 24 k-points): 61 s (bands at 18 k-points) and 2.6 min (with a search for the band edges over many further k-points) on 16 vCPUs (AMD EPYC).", "Together these used 3.4 vCPU-hours."]}}